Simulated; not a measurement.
{"formula": "K2PbZrS4", "space_group": "P2/m", "property": "refractive index and optical absorption", "method": {"name": "r²SCAN+rVV10 by independent particles, moved to HSE06's gap, without excitons, local fields, phonons or spin–orbit coupling", "program": "dft", "known_error": "In our tests on 54 crystals with direct gaps over 1.2 eV, it missed the refractive index measured below the gap by 3% on average, while Abbe numbers were about a quarter too high, and absorption near the edge was often only half the measured."}, "notes": ["If p, d or f levels of Pb form a band edge, spin–orbit coupling mixes them, which can brighten a weak or forbidden transition, though not one that parity forbids, and can shrink the spread between polarisations.", "The onsets share the error of HSE06's gap. In our tests on 150 semiconductors to which it gave 1 to 4 eV, HSE06 missed the measured gap by 0.3 eV on average, and was up to about 1 eV too narrow in ionic ones.", "Coordinates of k are in the reciprocal axes of the conventional cell."], "caution": "Some of these results are doubtful; see the notes after them.", "structure": {"cell": {"a": 7.171, "b": 3.955, "c": 7.509, "beta": 106.9}, "sites": [["K", "1a", 0, 0, 0], ["K", "1e", 0.5, 0.5, 0], ["Pb", "1f", 0, 0.5, 0.5], ["Zr", "1g", 0.5, 0, 0.5], ["S", "2m", 0.2724, 0, 0.7068], ["S", "2n", 0.2933, 0.5, 0.302]], "relaxed_in": "r²SCAN+rVV10", "starting_structure": "a calculated one from the Alexandria database"}, "values": {"refractive_index_at_long_wavelengths": 2.58, "electronic_permittivity": 6.67, "refractive_index_at_589_nm": 3.02, "refractive_index_at_589_nm_by_polarisation": {"nearly perpendicular to the ab plane": 2.46, "along b": 3.15, "at 3° from a": 3.38}, "birefringence_at_long_wavelengths": 0.486, "birefringence_at_589_nm": 0.918, "abbe_number": null, "onset_of_direct_absorption_at_1_per_μm_eV": 2.11, "onset_above_band_gap_eV": 0.98, "onset_of_direct_absorption_at_10_per_μm_eV": 2.56, "direct_absorption_at_589_nm_per_μm": 1.0, "efficiency_of_an_ideal_solar_cell_0.5_μm_thick_by_direct_absorption_percent": 10.2}, "ground_state": {"method": "r²SCAN+rVV10", "program": "dft", "energy_above_hull_meV_per_atom": 7, "magnetic_order": "none"}, "notes_on_the_results": {"notes": ["Every transition is moved up by 0.44 eV, which makes the least direct gap 1.32 eV, as in HSE06. The band gap in HSE06 is 1.13 eV, and without phonons nothing is absorbed between the two.", "The transition across r²SCAN+rVV10's least direct gap, at the zone-boundary point k = (0.5, 0, 0), is weak: its Kane energy 2|p|²/m is 0.01 eV, as a mean over polarisations. The first transition at that point whose mean Kane energy is 1 eV or more lies 1.11 eV higher.", "Direct absorption that is under 1 per μm, but can still matter in a thick piece, begins at the least direct gap of 1.32 eV.", "Some polarisation reaches 1 per μm at 2.04 eV, and at 2.79 eV all of them do, a spread of 0.75 eV. The first polarisation lies along b and the last perpendicular to the ab plane, 90° apart.", "Up to 8 eV, the mean ε₂, smoothed by 0.1 eV, has peaks of 8.7 at 3.0 eV, 4.8 at 3.7 eV, 9.0 at 5.7 eV and 9.3 at 6.3 eV.", "Light of 589 nm lies above the direct gap, so the index there is the real part of a complex one, which we haven't tested and which can change fast with the wavelength. The mean index rises by 0.5955 from 656 to 486 nm, for an Abbe number of 3.4, which doesn't count, since the crystal absorbs at or near those wavelengths.", "Sunlight (AM1.5G) offers 43.4 mA/cm² above the band gap of 1.13 eV, of which a film 500 nm thick on a mirror, with no reflection at its front, absorbs 13.8 by direct transitions. With only the radiative loss of a perfect absorber with that gap, a film's efficiency would be 10.2%.", "The remaining notes are on the crystal's structure and ground state.", "Spin–orbit coupling narrows the gap in r²SCAN+rVV10 little, if at all. In our tests on such compounds of Pb, Bi or Po, that gap was typically 20 to 30% narrower than HSE06's, which may itself be too wide."]}, "run_times": {"this_property": ["HSE06 single point with band energies (8 atoms, 80 k-points, bands at 4 k-points): 47 s on 16 vCPUs (Intel Xeon).", "r²SCAN+rVV10 single point with independent-particle optics (8 atoms, 168 k-points, 84-point k-mesh for the optics, 77 bands, k·p interpolation between the k-points): 41 s on 4 vCPUs (Intel Xeon).", "r²SCAN+rVV10 single point with independent-particle optics (8 atoms, 168 k-points, 1 k-point for the optics, 18 empty bands): 28 s on 4 vCPUs (Intel Xeon).", "Together these used 17 vCPU-minutes."]}}